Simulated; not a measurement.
{"formula": "Y3Mg3PtCuAg", "space_group": "P-6", "property": "Bader charges", "method": {"name": "r²SCAN, with Bader's analysis of the density", "program": "our DFT code", "known_error": "In our tests on over 100 crystals, our DFT code's and VASP's mean charges of an element differed by 0.01 e in the median, and by about 0.3 e at most, in perchlorates, where our DFT code's match a calculation with all the electrons."}, "notes": ["A Bader charge is not an oxidation state: in a salt it's usually smaller, and in an alloy it also counts how the atoms share the space.", "Our own script averages the atoms' charges, and gives any maximum of the density on a bond between two like atoms of a non-metal or metalloid to those atoms.", "Electrons between the atoms, as in an electride, count as an atom's unless the density has a maximum there.", "The values leave out spin–orbit coupling."], "values": {"mean_charges_e": {"Y": 1.57, "Mg": 1.27, "Pt": -3.22, "Cu": -3.02, "Ag": -2.29}, "mean_basin_volumes_Å3": {"Y": 17.6, "Mg": 9.0, "Pt": 40.5, "Cu": 40.0, "Ag": 38.5}}, "structure": {"cell": {"a": 7.624, "c": 3.946}, "sites": [["Y", "3j", 0.3137, 0.0689, 0], ["Mg", "3k", 0.092, 0.6659, 0.5], ["Pt", "1b", 0, 0, 0.5], ["Cu", "1c", "1/3", "2/3", 0], ["Ag", "1f", "2/3", "1/3", 0.5]], "relaxed_in": "r²SCAN", "starting_structure": "a calculated one from the Open Quantum Materials Database"}, "ground_state": {"method": "r²SCAN", "program": "our DFT code", "energy_above_hull_meV_per_atom": 0, "magnetic_order": "none"}, "run_times": {"this_property": ["Our DFT code, r²SCAN single point with Bader charges (9 atoms, 588 k-points): 42 s on 4 vCPUs (AMD EPYC)."]}}